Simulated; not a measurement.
{"formula": "TiB2", "space_group": "P6/mmm", "property": "the bulk modulus, at the volume where the RPA's energy is least", "method": {"name": "the RPA on the bulk modulus, starting from the crystal as relaxed in r²SCAN", "program": "VASP 6.6.1; our DFT code", "by_quantity": ["bulk modulus: RPA"], "in_general": "Exact exchange plus correlation in the random-phase approximation (RPA), on r²SCAN's orbitals, at five volumes, without vibrations. The ground state's own method gives the curve's shape. Against measurements listed by Goldzak et al. (2022) and Levämäki et al. (2014), it missed on average by 2% for seven simple insulators, 4% for ten nonmagnetic transition metals and 7% for five soft metals. r²SCAN missed by 3, 8 and 6%. VASP gives the exchange and correlation energies, or our DFT code for a soft metal, and in a check the other repeats them. Our own scripts choose the cells, combine and extrapolate the runs, and fit the curve.", "caveats": ["The error is judged from the energies' scatter and their changes with the settings, and from the error of the volume, on which a modulus depends steeply. It leaves out the RPA's own error."]}, "notes": ["The error is judged from the energies' scatter and their changes with the settings, and from the error of the volume, on which a modulus depends steeply. It leaves out the RPA's own error. The calculations went as far as 150 k-points."], "structure": {"cell": {"a": 3.025, "c": 3.222}, "sites": [["Ti", "1a", 0, 0, 0], ["B", "2d", "1/3", "2/3", 0.5]], "relaxed_in": "r²SCAN", "starting_structure": "a measured one from the Crystallography Open Database"}, "values": {"bulk_modulus_by_the_RPA_in_GPa": 252}, "notes_on_the_results": {"notes": ["VASP calculated the energy by the RPA, with exact exchange, on r²SCAN's orbitals, at 6.97, 7.70, 8.51, 9.41 and 10.39 Å³ per atom. The cell's shape changes as it does under a slight pressure in r²SCAN.", "Bulk modulus by the RPA: 252 ± 19 GPa, at zero pressure and without vibrations. That is at 8.53 Å³ per atom, where its energy is least.", "From the same cells r²SCAN gives 258 GPa, at its own 8.51 Å³ per atom. The two methods' own moduli differ by no more than the error, so this doesn't settle which is the larger.", "At those volumes the RPA's energy lies 310, 71, 0, 60 and 230 meV per atom above the lowest of them, and r²SCAN's figures are 311, 73, 0, 64 and 241.", "r²SCAN's curve is scaled and tilted to fit the RPA's energies, which scatter about it by 2.2 meV per atom. The symmetry is kept, so nothing here tests whether the crystal is stable."], "on_the_method": {"uncertainty_of_the_calculation": {"bulk modulus": "18 GPa"}}}, "run_times": {"this_calculation": ["Our DFT code, r²SCAN relaxation in a fixed cell, 5 runs (3 atoms, 10,164 k-points, 1 step): 5 to 16 s each on 4 vCPUs, summing to 52 s.", "Our DFT code, r²SCAN relaxation in a fixed cell, 2 runs (3 atoms, 10,164 k-points, 1 step): 2 to 3 s each on 16 vCPUs (AMD EPYC)."]}}